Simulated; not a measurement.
{"film": "amorphous In–Ga–Zn oxide (In:Ga:Zn = 1:2:1)", "defect": "one N in place of an O", "series": "N atoms in place of O in amorphous In–Ga–Zn oxide (In:Ga:Zn = 1:2:1), from site to site", "method": "Plane-wave PAW DFT in our DFT code, at the one k-point (¼, ¼, ¼) and at the film's own fixed lattice. r²SCAN found the structures, with the middle of a smooth cutoff at 330 eV in the searches and then at 540 eV. HSE06, DD-PBE0 and HISS are single points at those structures, at 510 eV. DD-PBE0 has 1/ε∞ = 0.287 of exact exchange, by the film's calculated ε∞, and HISS is a double range-separated hybrid. An even number of electrons was relaxed without spin, and then tested for a lower magnetic state in r²SCAN, but not in the hybrids. \"HSE06, relaxed\" is no single point, but has each structure converged again in HSE06. At each charge DFT relaxed starting structures about the site. Where a first round of those gave a form of the wanted sort, with an even number of electrons, a learned potential proposed more. The lowest form of that sort was taken, which needn't be the lowest in the cell. Where hops were searched, it then settled, step by step, into any lower minimum that it reaches with its charge kept, either over less than 0.2 eV or, if that minimum is no hop away, by a way no higher than its lowest hop. The film wasn't annealed about it. At −1 it's the ion N³⁻ at the chosen O's site, or within 2.5 Å of it. At 0 that N has one hole, and at +1 it's bonded to a neighbouring O, wherever the two then lie. A lone N with two holes, or one that is bonded to several O, wasn't searched. A single hole counts as trapped if two atoms have at least 0.45 of its spin in r²SCAN, by Hirshfeld's moments. r²SCAN tends to spread a hole, and to distort the film too little about it. It may find none where a hybrid would, and the hybrids' single points may bind one too weakly. That, or a missed form, would make the correlation energy U too low. A formation energy has the Fermi level at the same method's conduction edge, counts N from ½N₂ and O from ½O₂ at rest, and has Kumagai and Oba's correction for a charge's images. A level (q/q′) is the Fermi level at which those charges' lowest forms tie. Unless they say otherwise, levels are counted from the same method's conduction edge in the perfect cell, with its atoms at rest, so a positive one is in the band. The valence edge is that cell's highest filled level, and a level under it means that the holes would rather be in the band. Two charges' forms may lie at different places, and what is calculated from both then includes the energy of that move. The edges are from a 2×2×2 mesh through Γ. Electrons that spread over more than a quarter of the atoms are the band's, and give no value. Atoms' charges and spins, lengths and harmonic wavenumbers are r²SCAN's, the last with all but the defect's own atoms held. A free energy adds the ideal gases, those atoms' modes and an O₂'s spin states, less the chosen O's three modes for each O of the film that those atoms include or replace, and no other change in the film's vibrations or edges. To see whether the glass itself had relaxed, each of r²SCAN's forms was undone and relaxed, which can miss a gain. A form one hop away wasn't, and may include one. It's the end of a hop that was recorded, and others may end lower. In, Ga and Zn count as bonded to O, F or N within 2.65, 2.35 and 2.5 Å, and to Cl within 0.35 more. Two anions are bonded within 2.1 Å, or 2.3 with Cl. A metal's count of O leaves out an added O₂. Its bond to O is broken or made if it passes that length by 0.15 Å on both sides. Coordinates are in Å from the middle of the defect's anions, or from the O that has most of a lone hole, as are a form's distances to the chosen site and to other forms. The film's change leaves out any atom that is added or taken out, with its bonds.", "film's_making": "The film is modelled by 8 cubic, periodic and stoichiometric cells of 171 atoms, with no surface and no hydrogen of their own. A learned potential cooled each from a melt, at 10 K/ps from 1,900 to 700 K, at no pressure. r²SCAN relaxed the cells to zero pressure, though a cube keeps a shear stress of about 1 GPa, and aged them: it put a vacancy (neutral, and +2) or a proton at each O, or a hydride beside each metal atom, relaxed, undid that and relaxed again, and kept any form that was over 0.04 eV lower with no O–O or metal–metal bond. A wider search can still find lower ones. A sputtered or ALD film isn't made so, and its structure may differ.", "known_errors": "At 30 sites of ten such defects in three compositions, r²SCAN's search was repeated with up to twice the starts and other random shakes. Of their 55 forms, 51 kept their energy within 0.05 eV. The other four differed by 0.3 to 0.5 eV (20 to 35% of r²SCAN's mean gap), two each way, so a search can miss a lower form. In cells four times as large, relaxed again in r²SCAN at the lower cutoff and with no new search, 55 formation energies moved by 0.13 eV, and 39 levels by 0.12 (root mean squares; both about 9% of that gap). Those of charged added O, of two holes and of two trapped electrons moved by up to 0.5. At the same structures, 16 r²SCAN levels differed in VASP by 0.04 eV, and 47 formation energies by 0.08 (root mean squares; 3 and 6% of that gap). From each method's conduction edge, 27 two-electron levels of added O, and of N, F or Cl in an O's place, lay on average 0.60 eV higher in r²SCAN than in the RPA with G₀W₀'s edge, and 0.42 higher in HSE06 (20 and 14% of G₀W₀'s gap). DD-PBE0's and HISS's differed from the RPA's by 2 and 4% of it (root mean squares).", "lab_check": "No energy or level of this defect in an amorphous film was compared with a measurement, so those and their trends with composition are unchecked. In crystals, the enthalpies of making Zn₃N₂, GaN and InN from their metals' oxides and N₂, with O₂ given off, were compared with measured ones, at 298 K and with r²SCAN's harmonic modes. HSE06's were 8% too low (0.39 eV for each N; a root mean square), which misses our bar of 0.2 eV, DD-PBE0's 8%, r²SCAN's 6% and HISS's 3%. HSE06's changes between metals were off by 22% of the measured changes, within our bar of 50%. In crystalline ZnO, the (0/−1) level's depth under the conduction edge was compared with a measured optical threshold. HSE06's was 45% too shallow (0.95 eV), which misses our bar of 0.3 eV, r²SCAN's 72%, DD-PBE0's 30% and HISS's 27%, though a threshold can overstate a level's depth. There HSE06 puts most of the neutral form's hole on N, as is observed. The level's change between oxides is unchecked. HSE06's gap of amorphous InGaZnO₄ is 21% under measured ones, and DD-PBE0's and HISS's are 8 to 9% over.", "cell": {"atoms": "In18 Ga36 Zn18 O99", "side_Å": 12.81, "film's_density_g/cm³": 5.66}, "site": "cell 7, site 97 (InGa2), an O that was chosen at random, apart from its cell's others", "that_O_in_the_perfect_film": {"its_metals_(and_how_many_O_each_has)": "Ga at 1.85 Å (5 O), Ga at 1.86 Å (4 O), In at 2.22 Å (7 O)", "Bader_charge_e": -1.33, "electron's_potential_energy_over_the_mean_at_O_eV": 0.44, "atoms_within_3.5_Å_of_it_xyz": "O 0.00 0.00 0.00; Ga 0.46 0.15 -1.78; Ga -0.17 1.37 1.25; In -0.08 -2.22 -0.03; O 0.75 -1.68 -1.97; O -2.48 -1.22 -0.02; O 2.10 -1.72 0.58; O 0.32 2.81 0.22; Zn 1.43 -0.92 2.33; Zn -2.01 -0.82 1.90; O -0.37 -1.94 2.16; O 2.48 0.57 -1.48; O 1.06 1.00 2.57; O -1.92 1.23 1.90; O -2.40 1.65 -0.74; O -1.46 -0.31 -2.61; Ga -2.79 0.00 -1.36; O 0.11 1.79 -2.63; Zn 2.05 2.40 -0.53"}, "cell's_gap_eV": {"r²SCAN": 1.63, "HSE06": 2.77, "DD-PBE0": 3.84, "HISS": 3.74, "HSE06, relaxed": 2.82}, "calculated_static_permittivity_in_the_correction": 12.2, "charges": [{"charge": "+1", "starting_structures": "33", "it_is": "N bonded to an O", "bonds": ["O–N at 1.554 Å"], "its_anions": [{"atom": "O", "its_metals_(and_how_many_O_each_has)": "Ga at 2.00 Å (5 O), Ga at 2.18 Å (5 O), In at 2.29 Å (5 O)", "Bader_charge_e": -0.94}, {"atom": "N", "its_metals_(and_how_many_O_each_has)": "Ga at 1.93 Å (3 O), Ga at 1.97 Å (3 O), Zn at 2.23 Å (4 O)", "Bader_charge_e": -0.95}], "from_the_chosen_site_Å": 1.58, "film's_change": {"furthest_move": "Ga by 0.88 Å", "move_over_0.5_Å": "4 Ga, 13 O and 1 In", "bonds_broken": "1 In–O, 5 Ga–O and 1 Zn–O", "bonds_made": "3 Ga–O and 3 Zn–O"}, "atoms_within_3.5_Å_xyz": "O -0.56 0.48 -0.22; N 0.56 -0.48 0.22; Ga 1.19 -0.78 -1.57; Ga 1.23 0.72 1.63; Ga -2.01 -0.67 -0.99; Zn -0.51 -1.50 1.90; O -0.53 0.62 2.35; In 0.52 2.26 -1.18; O -0.69 -0.98 -2.36; Ga -1.97 1.24 1.27; O -1.78 -1.98 0.33; O 1.80 2.04 0.47; O 1.36 0.80 -2.50; O -3.20 0.32 0.20; O 1.50 -2.56 -1.75; O -2.05 2.79 0.30", "its_own_atoms'_wavenumbers_cm⁻¹": [716, 704, 521, 470, 416, 310], "highest_filled_Kohn–Sham_level,_where_it's_over_the_valence_edge_and_lies_at_the_defect,_from_the_conduction_edge_eV": {"HSE06, relaxed": -2.63}, "formation_energy_eV": {"r²SCAN": 5.54, "HSE06": 5.68, "DD-PBE0": 6.19, "HISS": 6.44, "HSE06, relaxed": 5.67}, "of_which_the_images'_correction_in_r²SCAN_eV": 0.13, "to_add_for_a_free_energy_eV": {"against": "1 bar of N₂ and 0.2 bar of O₂"}}, {"charge": "0", "starting_structures": "8, of which 1 shared their charge with a band, or had no bond to hold it", "its_anions": [{"atom": "N", "its_metals_(and_how_many_O_each_has)": "Ga at 1.91 Å (4 O), Ga at 1.93 Å (3 O), In at 2.20 Å (5 O)", "Bader_charge_e": -1.17, "spin": 0.78}], "atoms_with_at_least_0.1_of_the_hole's_spin": [{"atom": "N", "its_metals_(and_how_many_O_each_has)": "Ga at 1.91 Å (4 O), Ga at 1.93 Å (3 O), In at 2.20 Å (5 O)", "Bader_charge_e": -1.17, "spin": 0.78, "is_the_defect's_own_atom": true}], "from_the_chosen_site_Å": 0.08, "film's_change": {"furthest_move": "O by 0.09 Å"}, "atoms_within_3.5_Å_xyz": "N 0.00 0.00 0.00; Ga 0.49 0.18 -1.84; Ga -0.12 1.45 1.26; In -0.04 -2.20 -0.08; O -2.48 -1.14 -0.04; O 0.81 -1.65 -2.03; O 2.14 -1.64 0.55; Zn -1.95 -0.76 1.86; Zn 1.44 -0.89 2.33; O 0.38 2.89 0.21; O -2.29 1.67 -0.74; O -0.35 -1.93 2.19; O -1.88 1.31 1.91; O 1.12 1.05 2.56; O 2.52 0.62 -1.51; O -1.43 -0.26 -2.65; Ga -2.77 0.06 -1.41; O 0.16 1.83 -2.68; Zn 2.10 2.45 -0.56", "formation_energy_eV": {"r²SCAN": 4.53, "HSE06": 4.6, "DD-PBE0": 4.61, "HISS": 4.71, "HSE06, relaxed": 4.59}}, {"charge": "−1", "starting_structures": "34", "it_is": "a nitride ion", "its_anions": [{"atom": "N", "its_metals_(and_how_many_O_each_has)": "Ga at 1.88 Å (3 O), Ga at 1.92 Å (3 O), Zn at 2.01 Å (4 O), In at 2.18 Å (5 O)", "Bader_charge_e": -1.6}], "from_the_chosen_site_Å": 0.48, "film's_change": {"furthest_move": "Ga by 0.96 Å", "move_over_0.5_Å": "5 Ga, 11 O and 1 In", "bonds_broken": "1 In–O and 5 Ga–O", "bonds_made": "1 In–O, 3 Ga–O and 2 Zn–O"}, "atoms_within_3.5_Å_xyz": "N 0.00 0.00 0.00; Ga -0.05 0.35 -1.85; Ga 0.27 1.59 1.05; Zn -1.51 -0.37 1.27; In 0.35 -2.12 -0.37; O 0.42 -1.40 -2.39; Zn 1.60 -0.87 2.15; O 2.37 -1.61 0.40; O -1.50 1.82 1.71; O -0.13 -1.99 2.12; O -1.95 1.96 -0.95; O -2.82 -0.76 -0.26; O 1.43 1.10 2.39; O 0.80 2.96 -0.06; O -1.72 0.15 -2.85; O 0.34 1.84 -2.89; Ga -3.08 0.61 -1.54", "its_own_atoms'_wavenumbers_cm⁻¹": [711, 587, 422], "highest_filled_Kohn–Sham_level,_where_it's_over_the_valence_edge_and_lies_at_the_defect,_from_the_conduction_edge_eV": {"r²SCAN": -0.79, "HSE06": -1.75, "DD-PBE0": -2.78, "HISS": -2.6, "HSE06, relaxed": -1.89}, "formation_energy_eV": {"r²SCAN": 4.11, "HSE06": 3.75, "DD-PBE0": 3.31, "HISS": 3.5, "HSE06, relaxed": 3.69}, "of_which_the_images'_correction_in_r²SCAN_eV": 0.1, "to_add_for_a_free_energy_eV": {"against": "1 bar of N₂ and 0.2 bar of O₂"}}], "between_the_charges'_forms_in_r²SCAN_Å": {"+1 and 0": 1.6, "+1 and −1": 1.6, "0 and −1": 0.4}, "levels_from_the_conduction_edge_eV": {"(+1/−1)": {"r²SCAN": -0.71, "HSE06": -0.96, "DD-PBE0": -1.44, "HISS": -1.47, "HSE06, relaxed": -0.99}, "(+1/0)": {"r²SCAN": -1.01, "HSE06": -1.08, "DD-PBE0": -1.58, "HISS": -1.73, "HSE06, relaxed": -1.08}, "(0/−1)": {"r²SCAN": -0.42, "HSE06": -0.85, "DD-PBE0": -1.3, "HISS": -1.21, "HSE06, relaxed": -0.9}}, "those_levels_over_the_valence_edge_eV": {"(+1/−1)": {"r²SCAN": 0.91, "HSE06": 1.81, "DD-PBE0": 2.4, "HISS": 2.27, "HSE06, relaxed": 1.83}, "(+1/0)": {"r²SCAN": 0.62, "HSE06": 1.69, "DD-PBE0": 2.26, "HISS": 2.01, "HSE06, relaxed": 1.74}, "(0/−1)": {"r²SCAN": 1.21, "HSE06": 1.92, "DD-PBE0": 2.54, "HISS": 2.53, "HSE06, relaxed": 1.92}}, "correlation_energy_U,_the_second_electron's_level_less_the_first's_eV": {"r²SCAN": 0.59, "HSE06": 0.23, "DD-PBE0": 0.27, "HISS": 0.53, "HSE06, relaxed": 0.17}, "stablest_of_these_charges_at_the_conduction_edge,_before_any_hop": {"r²SCAN": "−1", "HSE06": "−1", "DD-PBE0": "−1", "HISS": "−1", "HSE06, relaxed": "−1"}, "those_methods_agree_on_it": true, "formation_energy_of_this_site's_bare_vacancy,_before_any_settling_elsewhere,_by_charge_eV": {"+2": {"r²SCAN": 3.14, "HSE06": 3.32, "DD-PBE0": 4.28, "HISS": 4.5, "HSE06, relaxed": 3.37}, "0": {"r²SCAN": 4.24, "HSE06": 4.03, "DD-PBE0": 4.12, "HISS": 4.52, "HSE06, relaxed": 4.03}}, "energy_of_filling_it_from_½N₂,_with_electrons_at_the_conduction_edge_eV": {"from charge 0 to −1": {"r²SCAN": -0.12, "HSE06": -0.28, "DD-PBE0": -0.82, "HISS": -1.01, "HSE06, relaxed": -0.33}, "from charge +2 to −1": {"r²SCAN": 0.98, "HSE06": 0.43, "DD-PBE0": -0.98, "HISS": -1.0, "HSE06, relaxed": 0.32}}, "notes": ["At charge +1, the film doesn't go back once the defect is undone, but in r²SCAN stays 0.17 eV over where it began.", "At charge −1, the film doesn't go back once the defect is undone, but in r²SCAN stays 0.17 eV over where it began."], "note_on_the_runs": "A run of rough relaxations has up to four, with the time of all and the steps of the longest.", "run_times": ["rough r²SCAN relaxations of a search, in our DFT code, 42 runs (171 atoms): 78 to 1,633 s each on 4 vCPUs (AMD EPYC, Intel Xeon).", "relaxations with a learned potential, and not DFT, 2 runs (171 atoms): 3 to 8 s each on one shared H100.", "r²SCAN relaxation and single point, in our DFT code, 5 runs (171 atoms): 167 to 503 s each on 8 vCPUs (AMD EPYC, Intel Xeon).", "single points in HSE06, DD-PBE0, HISS, with the search for lower states, in our DFT code, 3 runs (171 atoms): 42 to 89 s each on one H100.", "HSE06 relaxation and single point, in our DFT code, 3 runs (171 atoms): 26 to 44 s each on one H100.", "r²SCAN force constants by finite differences, in our DFT code, 3 runs (171 atoms): 220 to 1,595 s each on 8 vCPUs (AMD EPYC, Intel Xeon).", "the molecule N₂ in each method, with its modes, in our DFT code (2 atoms): 206 s on 8 vCPUs (AMD EPYC).", "the molecule O₂ in each method, in our DFT code (2 atoms): 88 s on one H200.", "rough r²SCAN relaxations of a search, in our DFT code (171 atoms): 40 s on 8 vCPUs (AMD EPYC).", "r²SCAN relaxation and single point, in our DFT code (171 atoms): 12 s on one H200.", "single points in HSE06, DD-PBE0, HISS, with the search for lower states, in our DFT code (171 atoms): 53 s on one H200.", "HSE06 relaxation and single point, in our DFT code (171 atoms): 22 s on one H200.", "single points in r²SCAN, HSE06, DD-PBE0, HISS, with the search for lower states, in our DFT code (171 atoms): 122 s on one H200.", "single points in HSE06, with the search for lower states, in our DFT code (171 atoms): 40 s on one H200."]}